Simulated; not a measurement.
{"formula": "Ca3Cu2Ni(PO4)4", "space_group": "P2_1", "property": "refractive index and optical absorption", "method": {"name": "r²SCAN+U by independent particles, moved to HSE06's gap, without excitons, local fields, phonons or spin–orbit coupling", "program": "dft", "known_error": "We have no test on magnets, and in our tests on 54 other crystals with direct gaps over 1.2 eV, it missed the refractive index measured below the gap by 3% on average."}, "notes": ["The onsets share the error of HSE06's gap. In our tests on 44 magnetic insulators of 3d metals, HSE06 missed the measured gap, mostly an edge of absorption, by 0.7 eV on average, and was usually too wide.", "Coordinates of k are in the reciprocal axes of the conventional cell.", "The remaining notes are on the crystal's structure and ground state.", "r²SCAN+U can choose the wrong magnetic order, or give one to a crystal that really has none."], "caution": "Some of these results are doubtful; see the notes after them.", "values": {"refractive_index_at_long_wavelengths": 1.68, "electronic_permittivity": 2.81, "refractive_index_at_589_nm": 1.7, "refractive_index_at_589_nm_by_polarisation": {"at 15° from a": 1.65, "along b": 1.71, "at 20° from c": 1.73}, "birefringence_at_long_wavelengths": 0.065, "birefringence_at_589_nm": 0.075, "abbe_number": 40, "onset_of_direct_absorption_at_1_per_μm_eV": 3.88, "onset_above_band_gap_eV": 0.1, "onset_of_direct_absorption_at_10_per_μm_eV": 4.82, "direct_absorption_at_589_nm_per_μm": 0, "efficiency_of_an_ideal_solar_cell_0.5_μm_thick_by_direct_absorption_percent": 0.1}, "structure": {"cell": {"a": 8.838, "b": 4.894, "c": 14.774, "beta": 94.4}, "sites": [["Ca", "2a", 0.2163, 0, 0.0169], ["Ca", "2a", 0.2536, 0.9761, 0.7496], ["Ca", "2a", 0.2887, 0.934, 0.486], ["Cu", "2a", 0.0721, 0.4439, 0.3696], ["Cu", "2a", 0.2522, 0.964, 0.2518], ["Ni", "2a", 0.4178, 0.512, 0.1273], ["P", "2a", 0.0943, 0.4484, 0.1563], ["P", "2a", 0.1279, 0.4633, 0.5892], ["P", "2a", 0.3728, 0.5055, 0.9063], ["P", "2a", 0.405, 0.4816, 0.3451], ["O", "2a", -0.0019, 0.3746, 0.0712], ["O", "2a", 0.0057, 0.4188, 0.241], ["O", "2a", 0.0372, 0.0502, 0.3967], ["O", "2a", 0.1437, 0.1546, 0.6091], ["O", "2a", 0.1672, 0.7366, 0.1494], ["O", "2a", 0.1619, 0.509, 0.4882], ["O", "2a", 0.237, 0.2541, 0.1649], ["O", "2a", 0.2457, 0.635, 0.6427], ["O", "2a", 0.2629, 0.3721, 0.8367], ["O", "2a", 0.2568, 0.6636, 0.3342], ["O", "2a", 0.3172, 0.451, 0.0023], ["O", "2a", 0.3504, 0.1815, 0.351], ["O", "2a", 0.3768, 0.8233, 0.8939], ["O", "2a", 0.463, 0.8998, 0.0973], ["O", "2a", 0.4902, 0.5308, 0.2602], ["O", "2a", 0.493, 0.5699, 0.4318]], "relaxed_in": "r²SCAN+U (U = 2.4 eV on Ni)", "starting_structure": "a calculated one from the Materials Project"}, "ground_state": {"method": "r²SCAN+U", "program": "dft", "energy_above_hull_meV_per_atom": 0, "magnetic_order": "ferrimagnetic", "kind_of_order_is_decided_in_this_method": false}, "notes_on_the_results": {"notes": ["Every transition is moved up by 2.35 eV, which makes the least direct gap 3.88 eV, as in HSE06. The band gap in HSE06 is 3.78 eV, and without a phonon or the flip of a spin nothing is absorbed between the two.", "The transition across r²SCAN+U's least direct gap, at the zone-boundary point k = (0.5, 0.5, 0), is weak: its Kane energy 2|p|²/m is 0.05 eV, as a mean over polarisations. Several states lie at each end, and the Kane energy is summed over those at one end. No transition at that point up to 3.0 eV higher has a mean Kane energy of 1 eV.", "Some polarisation reaches 1 per μm at 3.88 eV, and at 4.59 eV all of them do, a spread of 0.71 eV. The first polarisation lies along b and the last perpendicular to the bc plane, 90° apart. In between, the strongest absorption falls back to 1.8 per μm, at 4.44 eV.", "Up to 11 eV, the mean ε₂, smoothed by 0.1 eV, has peaks of 0.35 at 4.3 eV, 0.86 at 5.1 eV and 0.69 at 7.0 eV.", "The shift exceeds the gap that it corrects, so the strength of the absorption near the edge is uncertain. Where that absorption is strong, the index is uncertain too, even at long wavelengths. In a magnet one shift for all transitions is crude, and those within an ion's own shell, which colour many such crystals, are missing.", "The remaining notes are on the crystal's structure and ground state.", "The magnetic order is undecided, since the lowest states are too close to rank with confidence.", "The crystal has moments on Cu, which has no U, and in our tests on such compounds the gap in r²SCAN+U was typically a third of HSE06's."]}, "run_times": {"this_property": ["HSE06 single point with band energies (52 atoms, 18 k-points, bands at 6 k-points, spin-polarised): 2.6 min on 32 vCPUs (AMD EPYC).", "r²SCAN+U single point with independent-particle optics (52 atoms, 60 k-points, 30-point k-mesh for the optics, 386 bands, k·p interpolation between the k-points, spin-polarised): 4.0 min on 16 vCPUs (AMD EPYC).", "r²SCAN+U single point with independent-particle optics (52 atoms, 60 k-points, 1 k-point for the optics, 111 empty bands, spin-polarised): 7.2 min on 16 vCPUs (AMD EPYC).", "Together these used 4.4 vCPU-hours."]}}